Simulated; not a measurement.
{"formula": "La2CoNi3Ge4", "space_group": "P-4m2", "property": "magnetic ground state among collinear orders", "method": {"name": "r²SCAN", "program": "dft", "known_error": "On metals of V to Ni other than oxides and halides in our tests, it told rightly whether a magnet has a net moment or is an antiferromagnet in 82 of 96, made strong magnets' net moments 14% too large on average, and gave moments to 13 of 22 that have no magnetic order. Its competing phases and elements may have used any of our builds. Put on one zero, their energies agreed within 0.13 meV per atom in nine of ten, but about one magnetic run in fifty ended in another state."}, "notes": ["The moments are spins alone, and a site's is that within a sphere whose radius is about 0.4 of its atom's shortest bond.", "r²SCAN puts the magnetic metals Cr, Fe and Co too low in energy beside many of their compounds, so one that has been made can seem unstable, most of all where that element is among its competing phases.", "Plain r²SCAN's moments in the antiferromagnetic metals that we tested were about right where the measured ones are large, but 1 to 2 μB too high where those are about 2 μB or less. Plain r²SCAN also gives moments, small or large, to many metals that have no magnetic order."], "caution": "Some of these results are doubtful; see the notes after them.", "values": {"magnetic_order": "antiferromagnetic", "kind_of_order_is_decided_in_this_method": true, "net_moment_μB_per_formula_unit": 0.0, "site_moments_μB": {"Co": [1.5, -1.5]}, "list_of_orders": [{"order": "the ground state's order (spins opposed in all of the Co–Co pairs at 4.19 Å and none at 9.73 Å)", "energy_meV_per_magnetic_atom": -8.7}, {"order": "spins opposed in all of the Co–Co pairs at 4.19 Å and all at 9.73 Å", "energy_meV_per_magnetic_atom": -3.6}, {"order": "spins opposed in all of the Co–Co pairs at 4.19 Å and half at 9.73 Å", "energy_meV_per_magnetic_atom": -3.4}, {"order": "parallel spins", "energy_meV_per_magnetic_atom": 0}]}, "structure": {"cell": {"a": 4.186, "c": 9.772}, "sites": [["La", "2g", 0, 0.5, 0.2499], ["Co", "1a", 0, 0, 0], ["Ni", "1b", 0.5, 0.5, 0], ["Ni", "2g", 0, 0.5, 0.6219], ["Ge", "1c", 0.5, 0.5, 0.5], ["Ge", "1d", 0, 0, 0.5], ["Ge", "2g", 0, 0.5, 0.8749]], "relaxed_in": "r²SCAN", "starting_structure": "a calculated one from the Alexandria database"}, "ground_state": {"method": "r²SCAN", "program": "dft", "energy_above_hull_meV_per_atom": 9}, "notes_on_the_results": {"notes": ["By their coarse meshes of k-points, the list's energies can be several meV off.", "Spins are opposed in all of the Co–Co pairs at 4.19 Å and in none at 5.92 Å. The spins form alternating (110) layers, 3.0 Å apart.", "This is the lowest state found from nine collinear starts. The list's distances and energies, per Co, are from rougher runs with fewer k-points, on the structure relaxed from parallel spins. With the two compared states relaxed and with the full k-points, this state lies 13.5 meV per Co below parallel spins. The list leaves out further states, from +7.1 up."]}}